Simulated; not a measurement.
{"formula": "NaCrPuO6", "space_group": "P2_1/c", "property": "refractive index and optical absorption", "method": {"name": "r²SCAN by independent particles, moved to HSE06's gap, without excitons, local fields, phonons or spin–orbit coupling", "program": "dft", "known_error": "We have no test on magnets, and in our tests on 54 other crystals with direct gaps over 1.2 eV, it missed the refractive index measured below the gap by 3% on average."}, "notes": ["Spin–orbit coupling, which is left out, splits a partly filled f shell, and may change the gap and this spectrum markedly.", "The onsets share the error of HSE06's gap. We have no test on such magnets, and in our tests on four magnetic dioxides of actinides HSE06 missed the measured gap by 0.3 eV on average.", "The remaining notes are on the crystal's structure and ground state.", "A partly filled 5f shell has several states in r²SCAN, and a calculation can end in one that is up to 0.1 eV per atom above the lowest, with another gap and another ranking of the magnetic orders. An order of the 5f electrons can distort a crystal far more here than it really does: in our tests it strained a cubic one by 3.5%.", "r²SCAN puts the filled 5f levels of plutonium too high and the empty ones too low, so the real gap may be much wider than r²SCAN's, as it was by 1.5 to 2 eV in our tests of three dioxides.", "With spin–orbit coupling a gap in r²SCAN is usually too narrow, so it needn't be nearer the real one than the gap without.", "r²SCAN can choose the wrong magnetic order, or give one to a crystal that really has none."], "caution": "Some of these results are doubtful; see the notes after them.", "values": {"refractive_index_at_long_wavelengths": 1.99, "electronic_permittivity": 3.97, "refractive_index_at_589_nm": 2.07, "refractive_index_at_589_nm_by_polarisation": {"at 38° from c": 1.91, "along b": 2.1, "at 45° from a": 2.2}, "birefringence_at_long_wavelengths": 0.28, "birefringence_at_589_nm": 0.295, "abbe_number": 12, "onset_of_direct_absorption_at_1_per_μm_eV": 2.99, "onset_above_band_gap_eV": 0.02, "onset_of_direct_absorption_at_10_per_μm_eV": 3.05, "direct_absorption_at_589_nm_per_μm": 0, "efficiency_of_an_ideal_solar_cell_0.5_μm_thick_by_direct_absorption_percent": 4.2}, "structure": {"cell": {"a": 5.107, "b": 11.478, "c": 8.893, "beta": 97.49}, "sites": [["Na", "4e", 0.2197, 0.1898, 0.4927], ["Cr", "4e", 0.2912, 0.6704, 0.7187], ["Pu", "4e", 0.2707, 0.5741, 0.3354], ["O", "4e", 0.0205, 0.0564, 0.2986], ["O", "4e", 0.0894, 0.6141, 0.5785], ["O", "4e", 0.1235, 0.7194, 0.8501], ["O", "4e", 0.4252, 0.1063, 0.0429], ["O", "4e", 0.4271, 0.7095, 0.1622], ["O", "4e", 0.4734, 0.0805, 0.7075]], "relaxed_in": "r²SCAN", "starting_structure": "a calculated one from the Alexandria database"}, "ground_state": {"method": "r²SCAN", "program": "dft", "energy_above_hull_meV_per_atom": 12, "magnetic_order": "antiferromagnetic", "kind_of_order_is_decided_in_this_method": false}, "notes_on_the_results": {"notes": ["Every transition is moved up by 1.86 eV, which makes the least direct gap 2.99 eV, as in HSE06. The band gap in HSE06 is 2.97 eV, and without phonons nothing is absorbed between the two.", "The transition across r²SCAN's least direct gap is forbidden or nearly so: its Kane energy 2|p|²/m is under 0.01 eV. The first transition at that point whose mean Kane energy is 1 eV or more lies 2.38 eV higher. But absorption is strong just above that gap, so the transition across the least direct gap doesn't describe the edge.", "The polarisations' onsets lie close together: their spread, from where one reaches 1 per μm to where all do, is 0.03 eV.", "Up to 10 eV, the mean ε₂, smoothed by 0.1 eV, has 5 peaks, of which the lowest in energy and the most prominent are 2.0 at 3.2 eV, 5.0 at 5.4 eV, 4.1 at 7.5 eV and 4.7 at 8.9 eV.", "Sunlight (AM1.5G) offers 2.0 mA/cm² above the band gap of 2.97 eV, of which a film 500 nm thick on a mirror, with no reflection at its front, absorbs 1.7. With only the radiative loss of a perfect absorber with that gap, a film's efficiency would be 4.2%. That is as uncertain as the absorption near the edge.", "The shift exceeds the gap that it corrects, so the strength of the absorption near the edge is uncertain. Where that absorption is strong, the index is uncertain too, even at long wavelengths. In a magnet one shift for all transitions is crude, and those within an ion's own shell, which colour many such crystals, are missing. With Pu, spin–orbit coupling could lower the edge by anything from almost nothing to about 1.2 eV, and no value from this spectrum is corrected for that. If p, d or f levels of Pu form a band edge, spin–orbit coupling mixes them, which can brighten a weak or forbidden transition, though not one that parity forbids. r²SCAN misplaces the f levels of Pu, so the transitions from or to them are unreliable.", "The remaining notes are on the crystal's structure and ground state.", "The crystal's relaxation began in space group P-31c with 18 atoms in the primitive cell, and didn't keep that symmetry.", "The ground state's moments on plutonium are the spins alone, without the orbital moments that spin–orbit coupling brings. The real moments on plutonium, and their order, may be quite different, or they may vanish.", "The magnetic order is undecided, since a start with parallel spins from this structure ends lower.", "Against the structure on which the magnetic orders were first compared, the lowest one's relaxation strains the crystal by up to 17.6% and shifts atoms by up to 1.06 Å.", "Relaxed from the crystal's structure, a start with parallel spins ends as low or lower, so the magnetic order is in doubt.", "The ground state's band edges weren't searched for again with spin–orbit coupling, so its gap with that may be too wide."]}, "run_times": {"this_property": ["HSE06 single point with band energies, 2 runs (72 atoms, 4 k-points, bands at 6 k-points, spin-polarised): 59 to 62 min each on 32 vCPUs (Intel Xeon).", "PBEsol+U single point, 2 runs (72 atoms, 4 k-points, spin-polarised): 4.5 to 5.6 min each on 4 vCPUs (Intel Xeon).", "PBEsol+U search for the lowest filling of the orbitals (72 atoms, 4 k-points, spin-polarised, light settings): 17 min on 16 vCPUs (Intel Xeon).", "r²SCAN single point with independent-particle optics (72 atoms, 48 k-points, 354 empty bands, k·p interpolation between the k-points, spin-polarised): 80 min on 32 vCPUs (Intel Xeon).", "r²SCAN single point with independent-particle optics (72 atoms, 48 k-points, 1 k-point for the optics, 228 empty bands, spin-polarised): 24 min on 16 vCPUs (Intel Xeon).", "Together these used 119 vCPU-hours."]}}